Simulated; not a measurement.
{"formula": "Ti4Fe3Ir", "space_group": "P4/mmm", "property": "magnetic moments under pressure", "method": {"name": "r²SCAN, from cells of slightly less and more volume with the shape and atoms relaxed, at 0 K", "program": "dft", "known_error": "In our tests of r²SCAN on three strongly magnetic metals, the net moment's fall with pressure was within 12% of the measured one in two of them, but three times too small in YFe₂, and in 29 crystals whose d ln m/d ln V was 1 or more, another meta-GGA found no magnetic order in half, and typically differed by a factor of two in the rest."}, "notes": ["The values leave out spin–orbit coupling.", "The remaining notes are on the crystal's structure and ground state.", "r²SCAN puts the magnetic metals Cr, Fe and Co too low in energy beside many of their compounds, so one that has been made can seem unstable, most of all where that element is among its competing phases.", "r²SCAN can give a metal moments that are too large, or that the real one lacks, and can choose the wrong order."], "structure": {"cell": {"a": 3.005, "c": 12.096}, "sites": [["Ti", "2g", 0, 0, 0.1218], ["Ti", "2g", 0, 0, 0.3642], ["Fe", "1c", 0.5, 0.5, 0], ["Fe", "2h", 0.5, 0.5, 0.2488], ["Ir", "1d", 0.5, 0.5, 0.5]], "relaxed_in": "r²SCAN", "starting_structure": "a calculated one from the Alexandria database"}, "values": {"log_moment_slope_with_log_volume": null, "hydrostatic_bulk_modulus_GPa": null}, "ground_state": {"method": "r²SCAN", "program": "dft", "energy_above_hull_meV_per_atom": 18, "magnetic_order": "ferrimagnetic"}, "notes_on_the_results": {"notes": ["Under pressure the stress doesn't follow the strain smoothly, as happens near a transition, so the numbers that follow may be far off, and don't count as results. With 2% less and more volume (steps of 0.02 in ln V), and the shape and atoms relaxed, in the same magnetic order, the pressure changes by +3.03 and −1.52 GPa, which is a bulk modulus of 114 GPa. Each 1% of volume changes a by 0.30% and c by 0.39%. The integral of the spin density's size, which is 1.04 μB per atom, changes by −10.39% when squeezed and by +17.63% when stretched. Those make no single slope, as where the spin state changes. The squeezed side alone gives a d ln m/d ln V of 5.20 and the stretched side 8.82, and neither counts as a result."]}, "run_times": {"this_property": ["r²SCAN relaxation in a fixed cell, 5 runs (8 atoms, 768 k-points, spin-polarised): from 1.8 min (3 steps) to 2.7 min (5 steps) on 16 vCPUs (AMD EPYC), summing to 11 min."]}}